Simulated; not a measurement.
{"formula": "CsRbNaBi", "space_group": "P-3m1", "property": "electric field gradients and quadrupole couplings", "method": {"name": "r²SCAN+rVV10", "program": "dft", "known_error": "In our tests on 74 crystals, 83 quadrupole couplings of various elements lay typically 10% from the measured ones, and within 25% four times in five, though small ones can be far off."}, "notes": ["The gradients are for atoms at rest. Vzz is the tensor's principal value of largest size. A coupling is the size of eQVzz/h, for the isotope's tabulated quadrupole moment Q (Stone, IAEA, INDC(NDS)-0833, 2021, and for Bi arXiv:2503.19488). The gradients are calculated with harder PAW data than usual, which can change the gradients at elements other than Bi by about a tenth.", "Spin–orbit coupling is left out, which can move the gradients at and beside Bi. In our tests it moved some heavy elements' by next to nothing, and Bi's in Bi₂Se₃ by over half.", "The remaining notes are on the crystal's structure and ground state.", "Without spin–orbit coupling, the gap in r²SCAN+rVV10 of a compound of Pb, Bi or Po can be far wider than the real one, as it is in PbTe and Bi₂Te₃.", "With spin–orbit coupling a gap in r²SCAN+rVV10 is usually too narrow, so it needn't be nearer the real one than the gap without."], "values": {"sites": {"Cs": {"Vzz_1e21_V_per_m2": -2.34, "asymmetry": 0.0, "isotope": "133Cs", "quadrupole_coupling_size_MHz": 0.194, "highest_NQR_line_MHz": 0.042}, "Rb": {"Vzz_1e21_V_per_m2": -1.23, "asymmetry": 0.0, "isotope": "87Rb", "quadrupole_coupling_size_MHz": 3.98, "highest_NQR_line_MHz": 1.99}, "Na": {"Vzz_1e21_V_per_m2": 1.64, "asymmetry": 0.0, "isotope": "23Na", "quadrupole_coupling_size_MHz": 4.12, "highest_NQR_line_MHz": 2.06}, "Bi": {"Vzz_1e21_V_per_m2": -4.68, "asymmetry": 0.0, "Vzz_axis": "along c", "isotope": "209Bi", "quadrupole_coupling_size_MHz": 47.7, "highest_NQR_line_MHz": 7.96}}}, "structure": {"cell": {"a": 5.822, "c": 12.124}, "sites": [["Cs", "2d", "1/3", "2/3", 0.0882], ["Rb", "2d", "1/3", "2/3", 0.4167], ["Na", "2c", 0, 0, 0.2646], ["Bi", "2d", "1/3", "2/3", 0.7404]], "relaxed_in": "r²SCAN+rVV10", "starting_structure": "a calculated one from the Open Quantum Materials Database"}, "ground_state": {"method": "r²SCAN+rVV10", "program": "dft", "energy_above_hull_meV_per_atom": 3, "magnetic_order": "none"}, "notes_on_the_results": {"notes": ["By Löwdin's projections, Bi's p orbital along the axis of Vzz holds 1.48 electrons, and the two across it 1.45 each on average. These counts move charge from anions to cations, so they compare only between sites with like neighbours, and to about 0.03 electron. In our tests an imbalance of under 0.2 electron followed the gradient poorly."]}, "run_times": {"this_property": ["r²SCAN+rVV10 single point with electric field gradients (8 atoms, 144 k-points, 800 eV cutoff): 65 s on 4 vCPUs (Intel Xeon).", "r²SCAN+rVV10 single point (8 atoms, 144 k-points): 23 s on 4 vCPUs (Intel Xeon).", "Together these used 5.9 vCPU-minutes."]}}